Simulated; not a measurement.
{"formula": "Pd3P2S8", "space_group": "P-3m1", "property": "relaxed structure and ground state", "method": {"name": "B3LYP", "program": "dft", "in_general": "The crystal is relaxed with density functional theory in a plane-wave PAW code, using B3LYP, a hybrid functional that was fitted to molecules, with a fifth of exact exchange, with spin. DFT starts from a learned potential's guess (PET-MAD or PET-OMat) where that lies near the starting structure, and from the starting structure too where the guess goes far. A few collinear magnetic orders are tried wherever a moment survives, and the relaxation keeps the starting symmetry unless such an order lowers it. All this is at 0 K, for perfectly ordered crystals, without zero-point energy, spin–orbit coupling, a Hubbard U or long-range dispersion forces. Here r²SCAN relaxes each crystal first and searches its magnetic orders. B3LYP then relaxes it again on a coarser k-mesh, and its energy is corrected to the usual mesh by the change that r²SCAN shows between the two. In HSE06, where we tested it, that leaves an error of about 2 meV per atom in an insulator, and up to 20 in a metal. Where both functionals give a crystal no moments and a gap of over 0.15 eV, and r²SCAN shows that the coarser mesh displaces its structure, that is corrected in the same way."}, "caution": "Some of these results are doubtful; see the notes after them.", "values": {"volume_Å3_per_atom": 29.56, "density_g_per_cm3": 2.76, "formation_energy_eV_per_atom": -0.431, "band_gap_eV": 3.03, "least_direct_gap_eV": 3.06, "magnetic_order": "none"}, "structure": {"cell": {"a": 7.451, "c": 7.995}, "sites": [["Pd", "3e", 0.5, 0, 0], ["P", "2d", "1/3", "2/3", 0.2921], ["S", "2d", "1/3", "2/3", 0.5304], ["S", "6i", 0.1907, 0.8093, 0.1585]], "relaxed_in": "B3LYP", "starting_structure": "a measured one from the Crystallography Open Database", "before_relaxation": {"space_group": "P-3m1", "cell": {"a": 6.836, "c": 7.239}, "sites": [["Pd", "3e", 0.5, 0, 0], ["P", "2d", "1/3", "2/3", 0.3], ["S", "2d", "1/3", "2/3", 0.58], ["S", "6i", 0.174, 0.826, 0.177]]}}, "measured": ["Measured at an unlisted temperature: a = 6.836 Å and c = 7.239 Å (Bither et al., Journal of Solid State Chemistry 3, 300, 1971; COD 1527147). The relaxed volume is 31.2% larger. In the measured cell, the relaxed fractional coordinates put every atom within 0.36 Å of its measured place."], "notes_on_the_results": {"notes": ["Relaxed Pd₃P₂S₈: space group P-3m1, 13 atoms in the primitive cell, 29.56 Å³ per atom, 2.76 g/cm³", "Neighbours: Pd has 4 S at 2.38 Å [PdS₄ square, angles 84 to 96°]. P has 4 S (1 at 1.91 and 3 at 2.13 Å). S1 has 1 P at 1.91 Å. S2 has 1 P at 2.13 Å and 2 Pd at 2.38 Å. The shortest Pd–Pd distance is 3.73 Å.", "The strongest bonds, judged by their lengths, form layers, and the shortest contact between those is Pd–S at 4.33 Å.", "DFT ends in this structure both from the starting structure and from a learned potential's guess.", "Formation energy: −0.431 eV per atom, from fcc Pd (space group Fm-3m, ferromagnetic in the lowest state that our search found in B3LYP, unlike the real metal), black P (space group Cmce; measured enthalpies start from red P or else from white P, which lies higher) and orthorhombic S₈ (space group Fddd).", "Magnetism: no moments.", "r²SCAN had relaxed the crystal to 24.27 Å³ per atom.", "Band gap (B3LYP): 3.03 eV, indirect, from M to K. At their nearest, the two edges' k-points lie 0.28 Å⁻¹ apart. The least direct gap is 3.06 eV, at K. On this structure r²SCAN's gap is 1.83 eV, and its least direct gap is 1.87 eV."], "on_the_method": {"caveats": ["Its layers, chains or molecules are all but unbound in this functional, so its volume probably depends on where the relaxation stopped."]}}, "run_times": {"this_calculation": ["r²SCAN single point, 4 runs (13 atoms): from 5 s (18 k-points) to 8 s (5×5×5 k-mesh) on 4 vCPUs (AMD EPYC), summing to 29 s.", "r²SCAN relaxation, 3 runs (13 atoms): from 11 s (18 k-points, 5 steps) to 14 s (3×3×3 k-mesh, 7 steps) on 4 vCPUs (AMD EPYC), summing to 38 s.", "r²SCAN relaxation (13 atoms, 135 k-points, 2 steps): 5 s on 16 vCPUs (AMD EPYC).", "B3LYP relaxation, 2 runs (13 atoms, 18 k-points): 21 s (2 steps) and 56 s (13 steps) on 16 vCPUs (AMD EPYC).", "r²SCAN single point with band energies, 2 runs (13 atoms, 3×3×3 k-mesh): 6 s (bands at 13 k-points) and 8 s (bands at 25 k-points) on 4 vCPUs (AMD EPYC).", "B3LYP single point with band energies (13 atoms, 3×3×3 k-mesh, bands at 2 k-points): 19 s on 16 vCPUs (AMD EPYC).", "Together these used 32 vCPU-minutes."]}}